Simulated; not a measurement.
{"property": "migration barrier of a dopant or an impurity", "host": "ZnS", "host_structure": "zinc-blende", "guest": "Br", "defect": "interstitial Br", "charge": 1, "unpaired_electrons": 0, "choice_of_charge": "A rough first look in r²SCAN tried the charges +1 and −1. This one was taken as the lowest of those over part of the gap. It needn't be the stable one at a given Fermi level.", "definition": "The highest point of the lowest path that was found on which the guest can travel without end in at least one direction, counted from the defect's lowest form (a form is a relaxed local minimum), at a fixed charge and spin. As for diffusion in equilibrium, the path needn't pass through that form, though a guest that starts there has to get out of it first. The guest may take a host atom's site while that atom stays beside it (within 3.3 Å for the lowest form, unless the path has a lower one, and about 4.7 Å on the way, or 0.3 Å more in the larger cell). It leaves out the energy to form the defect, and any trapping at others.", "method": "Plane-wave PAW DFT in our DFT code, on the host's r²SCAN lattice, with the supercell fixed and all atoms free. Forms were relaxed from many starts and joined by climbing-image elastic bands, in r²SCAN at 420 eV, in 64 sites with 2×2×2 k-points. The search then went on from its low forms and hops in 216 sites with one mean-value k-point. In all it took 97 relaxations and 60 bands in r²SCAN. r²SCAN's barrier is from single points on the deciding structures, at 520 eV with 2×2×2 k-points. HSE06's adds to each of those the change from r²SCAN to HSE06 in the 64-site cell, where both relaxed the forms and the bands. HSE06 had no search of its own. The barrier has no spin polarisation. Single points at 420 eV, with the searches' k-points, then tested the lowest form and the highest saddle against r²SCAN's triplet and, if that lay under 2.5 eV above, against a start with opposite spins. Warnings about magnetism can come from those. A charged cell has a uniform background, and no correction, which would nearly cancel in a barrier. There is no zero-point, thermal, spin–orbit or added dispersion term.", "known_errors": "Against measured barriers of interstitials, r²SCAN missed 13 in covalent semiconductors, mostly silicon, by 0.11 eV on average (at worst 0.75 too low); 5 of H, Li and He in TiO₂, SnO₂ and In₂O₃ by 0.42 eV on average (at worst 1.15 too low); and 10 loosely measured ones, most in nitrides, by 0.43 eV on average (at worst 1.15 too low). HSE06 did about as well. None was of a halogen or in HfO₂, ZrO₂ or Al₂O₃, and a measured barrier can include trapping or be along a harder direction. The search can miss a lower form or path. A second one, with other random starts and twice the effort, moved 3 of 97 barriers by over 0.1 eV. VASP, on the same structures, came within 0.02 eV of 18 r²SCAN barriers of closed-shell defects in hosts with a gap, on average, and 0.11 at worst.", "migration_barrier_eV": {"r2SCAN": 0.85, "HSE06": 0.86}, "r2SCAN_barrier_is_for_travel": "in all three dimensions", "directions": {"about": "These are r²SCAN's as relaxed, and those by extent count from form A. Directions and planes are in the conventional cell, and stand for their equivalents, which together may span more dimensions than one path does. All but the lowest had a lighter search, and so are upper bounds.", "r2SCAN_barriers_by_extent_of_travel_eV": {"in all three dimensions": 0.86}, "if_it_never_rests_on_a_host_site": {"r2SCAN_barrier_eV": 0.39, "from_a_form_whose_r2SCAN_energy_is_eV": 0.48, "which_is": "Br between the sites. Nearest to the guest are 1 S at 2.22 Å, 1 Zn at 2.44 Å and 1 S at 2.73 Å."}}, "path": {"about": "Structures and energies here are r²SCAN's as relaxed, before the final single points, and energies count from form A. A letter stands for all of a form's copies by symmetry, and a hop may be taken either way. Up to five of the lowest forms are listed, with those on the path. Other atoms than those named may lie well off their sites.", "forms": {"A": {"r2SCAN_energy_eV": 0.0, "is": "Br 0.5 Å from a site of S, with a displaced S atom 2.8 Å from it. Nearest to the guest are 3 Zn at 2.50 to 2.60 Å and 1 S at 2.79 Å."}, "B": {"r2SCAN_energy_eV": 0.48, "is": "Br between the sites. Nearest to the guest are 1 S at 2.22 Å, 1 Zn at 2.44 Å and 1 S at 2.73 Å."}, "C": {"r2SCAN_energy_eV": 0.57, "is": "Br between the sites. Nearest to the guest are 1 Zn at 2.41 Å and 2 S at 2.41 to 2.42 Å."}}, "hops": [{"hop": 1, "between": ["A", "B"], "largest_moves": "S by 1.7 Å and Br by 1.3 Å", "r2SCAN_energies_along_it_eV": [0.0, 0.17, 0.58, 0.56, 0.55, 0.67, 0.56, 0.48]}, {"hop": 2, "between": ["B", "B"], "largest_moves": "S by 1.5 Å and Br by 1.2 Å", "r2SCAN_energies_along_it_eV": [0.49, 0.57, 0.69, 0.86, 0.74, 0.62, 0.54, 0.49], "is_the_highest": true}, {"hop": 3, "between": ["B", "B"], "largest_moves": "Zn by 1.5 Å and Br by 1.1 Å", "r2SCAN_energies_along_it_eV": [0.48, 0.57, 0.55, 0.57, 0.53, 0.48]}], "a_sequence_of_hops_that_repeats": [1, 2, 3, 1], "at_the_highest_saddle": "Nearest to the guest are 1 S at 2.14 Å and 2 Zn at 2.57 Å."}, "r2SCAN_as_relaxed_by_sites_in_the_supercell_eV": {"64": 0.85, "216": 0.86, "64, for the larger cell's form and saddle": 0.85}, "structures": {"about": "The cells are the host's r²SCAN ones. The atoms are those within 4.5 Å of the guest, in Å from it, as r²SCAN relaxed them. The saddle needn't lie beside the lowest form.", "space_group": "F-43m (216)", "conventional_cell_ang": [[5.389, 0.0, 0.0], [0.0, 5.389, 0.0], [0.0, 0.0, 5.389]], "supercell_ang": [[0.0, -16.167, 0.0], [-16.167, 0.0, 0.0], [0.0, 0.0, -16.167]], "lowest_form": ["Br 0.00 0.00 0.00", "Zn -1.68 -1.31 -1.31", "Zn 1.45 1.84 -1.14", "Zn 1.45 -1.14 1.84", "S 0.05 1.97 1.98", "Zn -2.11 1.70 1.69", "S -0.08 -2.46 -2.47", "S 2.65 0.32 -2.40", "S 2.66 -2.40 0.32", "S -2.84 -2.42 0.32", "S -2.84 0.32 -2.42", "S -0.09 -2.36 3.02", "S -0.09 3.02 -2.36", "Zn 1.27 -1.02 -3.73", "Zn 1.27 -3.73 -1.02", "S 2.70 3.08 0.34", "S 2.70 0.34 3.08", "Zn 3.99 -1.02 -1.02", "S -2.99 0.21 3.09", "S -2.99 3.09 0.21", "Zn -1.43 -3.73 1.66", "Zn -1.43 1.67 -3.73"], "highest_saddle": ["Br 0.00 0.00 0.00", "S 2.12 -0.22 0.22", "Zn -0.71 1.55 1.92", "Zn -0.71 -1.92 -1.55", "S -1.79 2.64 0.20", "S -1.79 -0.20 -2.64", "Zn 2.79 1.37 -1.37", "S -1.73 -0.19 2.99", "S -1.73 -2.99 0.19", "Zn -3.06 1.17 -1.17", "S 1.08 2.47 -2.47", "Zn 2.73 -1.80 1.80", "Zn -3.02 -1.55 1.55", "S 1.09 2.51 2.89", "S 1.09 -2.89 -2.51", "Zn -0.28 3.86 -1.13", "Zn -0.28 1.13 -3.86", "S 1.06 -2.89 2.89", "S -4.34 -0.19 0.19"]}, "warnings_in_any_run_including_those_set_aside": {"cutoff_below_recommended": "The cutoff of 420 eV is below the recommended 500 eV.", "neb_end_point": "The last end point is at least 0.074 eV higher than another geometry on the same side of the energy maximum, so the barrier from this end point is underestimated.", "lost_moment": "An atom or the cell lost its initial magnetic moment."}, "run_times": ["a first look at one charge, with several r²SCAN relaxations side by side, in our DFT code (65 atoms): 412 s on 16 vCPUs (AMD EPYC).", "a stretch of the search, which is many r²SCAN relaxations and elastic bands, in our DFT code, 3 runs (65 to 217 atoms): 5,805 to 6,569 s each on 16 vCPUs (AMD EPYC).", "r²SCAN single point, in our DFT code, 2 runs (65 atoms): 40 to 45 s each on 16 vCPUs (AMD EPYC).", "r²SCAN single point, at the higher cutoff and on the finer mesh, in our DFT code, 3 runs (217 atoms): 260 to 297 s each on 16 vCPUs (AMD EPYC).", "relaxations in r²SCAN and then in HSE06, in our DFT code (65 atoms): 110 s on 16 vCPUs (AMD EPYC).", "elastic bands in r²SCAN and then in HSE06, with their ends' relaxations, in our DFT code, 2 runs (65 atoms): 706 to 992 s each on 16 vCPUs (AMD EPYC).", "HSE06 single point, in our DFT code (65 atoms): 150 s on 16 vCPUs (AMD EPYC).", "r²SCAN single points that test a closed shell against spin-polarised states, in our DFT code (217 atoms): 506 s on 16 vCPUs (AMD EPYC).", "r²SCAN and HSE06 single points that test a closed shell against spin-polarised states, in our DFT code, 2 runs (65 atoms): 452 to 508 s each on 16 vCPUs (AMD EPYC)."]}